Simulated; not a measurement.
{"formula": "Bi16O25", "space_group": "I-42m", "property": "magnetic ground state among collinear orders", "method": {"name": "r²SCAN", "program": "dft", "known_error": "On insulators without a U in our tests, it told rightly whether a magnet has a net moment or is an antiferromagnet in 124 of 135, missed measured ordered moments by 0.4 μB on average, and gave an order to 9 of 22 that really have none. Its competing phases and elements may have used one too. Put on one zero, their energies agreed within 0.13 meV per atom in nine of ten, but about one magnetic run in fifty ended in another state."}, "notes": ["The moments are spins alone, and a site's is that within a sphere whose radius is about 0.4 of its atom's shortest bond.", "A label such as Bi2 counts that element's sites, in the structure's order.", "The values with spin–orbit coupling rest on a further run, with no atom moved and the spins started along c. All the others leave it out.", "Where the moments lie on non-metals, the gap in r²SCAN can be far narrower than a hybrid functional's."], "caution": "Some of these results are doubtful; see the notes after them.", "structure": {"cell": {"a": 11.036, "c": 11.213}, "sites": [["Bi", "8i", 0.124, 0.124, 0.3741], ["Bi", "8i", 0.1313, 0.1313, 0.8849], ["Bi", "16j", 0.1287, 0.371, 0.6296], ["O", "2a", 0, 0, 0], ["O", "8f", 0.2968, 0, 0], ["O", "8g", 0.3009, 0, 0.5], ["O", "8i", 0.2444, 0.2444, 0.2941], ["O", "8i", 0.2465, 0.2465, 0.5483], ["O", "16j", 0.0017, 0.1992, 0.7547]], "relaxed_in": "r²SCAN", "starting_structure": "a calculated one from the Materials Project"}, "values": {"magnetic_order": "ferromagnetic", "kind_of_order_is_decided_in_this_method": true, "net_moment_μB_per_formula_unit": 2.0, "magnetisation_T": 0.034, "site_moments_μB": {"Bi2": 0.05, "O1": 0.52, "O2": 0.07, "O4": 0.08, "O6": 0.05}, "with_spin_orbit": {"sizes_of_spin_moments_μB": {"O": {"from": 0.02, "to": 0.54}}, "net_spin_moment_μB_per_formula_unit": 1.99}, "without_it_on_the_same_k_points": {"sizes_of_spin_moments_μB": {"O": {"from": 0.02, "to": 0.52}}, "net_spin_moment_μB_per_formula_unit": 2.0}, "list_of_orders": [{"order": "parallel spins", "energy_meV_per_magnetic_atom": 0}, {"order": "spins opposed in half of the O1–O1 pairs at 9.61 Å", "energy_meV_per_magnetic_atom": 4.1}, {"order": "spins opposed in all of the O1–O1 pairs at 9.61 Å", "energy_meV_per_magnetic_atom": 9.5}, {"order": "no moments", "energy_meV_per_magnetic_atom": 204}]}, "ground_state": {"method": "r²SCAN", "program": "dft", "energy_above_hull_meV_per_atom": 45}, "notes_on_the_results": {"notes": ["By their coarse meshes of k-points, the list's energies can be several meV off.", "This is the lowest state found from four collinear starts. The list's distances and energies, per magnetic atom, are from rougher runs with fewer k-points, on the structure relaxed from parallel spins. With the two compared states relaxed and with the full k-points, the best other state lies 4.2 meV per magnetic atom higher. The atoms that count as magnetic here are 4% of the O.", "The ground state's band edges weren't searched for again with spin–orbit coupling, so its gap with that may be too wide."]}}